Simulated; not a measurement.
{"formula": "SnO2", "space_group": "P4_2/mnm", "property": "Seebeck coefficient against doping and temperature", "of": {"carriers": "holes"}, "method": {"name": "Boltzmann equation at a constant relaxation time, on HSE06's bands with spin–orbit coupling, as our own script fitted them to its levels and r²SCAN's", "program": "The DFT code and BoltzTraP2 26.3.1"}, "notes": ["BoltzTraP2 interpolated the bands from 105 k-points that symmetry leaves distinct, and misses further points near the edges by about 1 meV.", "Each mass is that of one parabolic band with as many holes and the same conductivity or Seebeck coefficient.", "The values without an axis are for grains of all orientations side by side.", "While one sign of carrier conducts, the coefficient depends on how the relaxation time changes with energy, and not on its length. The second set of values has scattering in proportion to the density of states, which in doped crystals missed measurements by more, nearly always falling short, and sometimes had the wrong sign.", "Doping only moves the Fermi level in the static crystal's bands, which is crude at 10²¹ per cm³. Phonon drag and polarons are left out, and whether the crystal can be so doped or so heated isn't calculated.", "The remaining notes are on the crystal's structure and ground state.", "The gap of an oxide of Zn, Cd, In or tetravalent Sn in r²SCAN is often half the real one."], "caution": "Some of these results are doubtful; see the notes after them.", "structure": {"cell": {"a": 4.76, "c": 3.201}, "sites": [["Sn", "2a", 0, 0, 0], ["O", "4f", 0.3059, 0.3059, 0]], "relaxed_in": "r²SCAN", "starting_structure": "a calculated one from the Materials Project"}, "values": {"net_doping_per_cm3": [1e+18, 1e+19, 1e+20, 1e+21], "seebeck_coefficient_microvolt_per_K": {"300 K": [538, 341, 162, 52], "600 K": [641, 443, 252, 103], "900 K": [712, 514, 320, 159]}, "seebeck_coefficient_with_scattering_by_density_of_states_microvolt_per_K": {"300 K": [476, 281, 111, 19], "600 K": [573, 375, 186, 41], "900 K": [630, 432, 238, 70]}, "seebeck_coefficient_by_axis_microvolt_per_K": {"a": {"300 K": [537, 341, 162, 50], "600 K": [638, 441, 250, 98], "900 K": [707, 509, 315, 152]}, "c": {"300 K": [540, 344, 164, 56], "600 K": [646, 449, 258, 115], "900 K": [724, 526, 332, 173]}}, "conductivity_over_relaxation_time_1e18_per_ohm_m_s": {"300 K": [0.019, 0.18, 1.7, 14], "600 K": [0.016, 0.16, 1.6, 13], "900 K": [0.014, 0.14, 1.4, 12]}, "conductivity_over_relaxation_time_by_axis_1e18_per_ohm_m_s": {"a": {"300 K": [0.02, 0.2, 1.9, 15], "600 K": [0.017, 0.17, 1.7, 14], "900 K": [0.015, 0.15, 1.5, 12]}, "c": {"300 K": [0.015, 0.15, 1.4, 12], "600 K": [0.014, 0.14, 1.3, 12], "900 K": [0.012, 0.12, 1.2, 11]}}, "fermi_level_below_the_valence_band_top_eV": {"300 K": [-0.1, -0.04, 0.04, 0.21], "600 K": [-0.26, -0.14, -0.01, 0.19], "900 K": [-0.44, -0.26, -0.08, 0.15]}, "conductivity_mass_in_electron_masses": {"300 K": [1.5, 1.5, 1.6, 2.0], "600 K": [1.8, 1.8, 1.8, 2.2], "900 K": [2.0, 2.0, 2.0, 2.4]}, "seebeck_mass_in_electron_masses": {"300 K": [1.4, 1.4, 1.5, 1.7], "600 K": [1.6, 1.6, 1.6, 1.9], "900 K": [1.8, 1.8, 1.9, 2.2]}, "highest_power_factor_over_relaxation_time_1e10_W_per_m_K2_s": {"300 K": 4.7, "600 K": 14, "900 K": 30}, "doping_at_that_power_factor_per_cm3": {"300 K": 2e+20, "600 K": 7e+20, "900 K": 1e+21}, "seebeck_coefficient_at_that_power_factor_microvolt_per_K": {"300 K": 128, "600 K": 122, "900 K": 159}, "gap_of_these_bands_eV": 2.85}, "ground_state": {"method": "r²SCAN", "program": "dft", "energy_above_hull_meV_per_atom": 0, "magnetic_order": "none"}, "notes_on_the_results": {"notes": ["The bands are r²SCAN's, corrected by a fit to HSE06's own levels at 64 k-points. Near the edges the fit misses a point that is left out of it by about 3 meV, on average.", "The bands have a gap of 2.85 eV, against a gap of 1.77 eV in r²SCAN with spin–orbit coupling.", "Within 0.3 eV of their top, the valence bands have maxima at Γ (one valley).", "The highest power factor is sought among the dopings of 10¹⁷ to 10²¹ per cm³ that give the coefficient the carriers' own sign, and leave the Fermi level within 0.5 eV of the gap. At 900 K it is still rising at one of those limits.", "The remaining notes are on the crystal's structure and ground state.", "The crystal's relaxation began in space group Pnnm with 6 atoms in the primitive cell, and ended within 0.03 Å of the higher symmetry of space group P4_2/mnm."], "on_the_method": {"known_error": "In our only tests with gaps over 1 eV in r²SCAN, on three oxides and TiCoSb, whose gaps reach 2.2 eV, it fell short of all 14 measured coefficients, typically by a third."}}, "run_times": {"this_property": ["r²SCAN+SOC single point with band energies, 6 runs (6 atoms, 175 k-points): from 8 s (bands at 3 k-points) to 17 s (bands at 64 k-points) on 4 vCPUs (Intel Xeon), summing to 70 s.", "Gaussian-process model of a hybrid's correction to the bands, 3 runs: 1 to 2 s each on 4 vCPUs (AMD EPYC), summing to 5 s.", "HSE06+SOC single point with band energies, 2 runs (6 atoms, 64 k-points, light settings): 28 s (bands at 28 k-points) and 31 s (bands at 20 k-points) on 16 vCPUs (AMD EPYC).", "BoltzTraP2, band interpolation and Boltzmann transport (6 atoms, 6 bands, 105 irreducible k-points): 13 s on 4 vCPUs (AMD EPYC).", "BoltzTraP2, band interpolation and search for valleys (6 atoms, 6 bands, 105 irreducible k-points): 11 s on 4 vCPUs (AMD EPYC).", "Together these used 22 vCPU-minutes."]}}